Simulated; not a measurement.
{"series": "Core levels after adsorption of iPrOH on bare oxides", "what_changes": "the oxide", "about": "These values are gathered from the members' own records, and the series may have further members that aren't given here. A pair of members is compared in the methods that have both. The methods disagree on it if two put it in opposite orders, each by more than any stated margin, and it's otherwise too close to tell if one is within that margin. Signs are counted likewise. A percentage is null where the mean size is within the margin. Agreement between methods doesn't show that they're right.", "quantities": [{"quantity": "O 1s binding energy from the clean face's vacuum level, in eV", "methods_and_checks": ["Plane-wave PAW DFT in VASP 6.6.1, as the difference of total energies with and without a core hole, corrected on a surface for the hole's periodic images. Each functional takes the same structure, which r²SCAN+rVV10 in our DFT code relaxed, mostly from a learned potential's proposal. Each element's binding energies are tied to one measured line, so the functionals' agreement on their size shows little, and it's their changes between members that test them. The runs have a frozen core, and on our test molecules r²SCAN's 2p shifts of Al, Si, P and S were on average 6 to 7% larger than all-electron PySCF's, by up to 0.6 eV, and some metals' were off by as large a share or more. A small shift whose initial- and final-state parts nearly cancel can be off by a larger one. A member with unlike atoms of an element gives the sort that its note names. Unless the quantity names an element, that atom can be of another element from one member to the next, as the one that binds comes first. Outside metals each face has its own zero, its vacuum level, so a change of binding energy between faces includes that of their potentials, and spectra wouldn't show it as it stands. Members can differ in their site and coverage, and their own records have the known errors."], "members": [{"member": "bare MgO(100)", "note": "1s of O in iPrOH, bonded to H and C, and to Mg of the surface", "r²SCAN": 537.13, "HSE06": 537.1, "PBEsol": 537.15}, {"member": "bare α-Al₂O₃(0001)", "note": "1s of O in iPrOH, bonded to H and C, and to Al of the surface", "r²SCAN": 539.79, "HSE06": 539.79, "PBEsol": 539.78}, {"member": "bare anatase TiO₂(101)", "note": "1s of O in iPrOH, bonded to H and C, and to Ti of the surface", "r²SCAN": 538.65, "HSE06": 538.72, "PBEsol": 538.62}, {"member": "bare Cu₂O(111)", "note": "1s of O in iPrOH, bonded to H and C, and to Cu of the surface; its own record has a doubt; its sort is unchecked against measurements", "r²SCAN": 538.58, "HSE06": 538.57, "PBEsol": 538.61}, {"member": "bare β-Ga₂O₃(010)", "note": "1s of O in iPrOH, bonded to H and C, and to Ga of the surface; its sort is unchecked against measurements", "r²SCAN": 538.62, "HSE06": 538.63, "PBEsol": 538.64}, {"member": "bare monoclinic ZrO₂(-111)", "note": "1s of O in iPrOH, bonded to H and C, and to Zr of the surface; its sort is unchecked against measurements", "r²SCAN": 537.56, "HSE06": 537.57, "PBEsol": 537.61}, {"member": "bare bixbyite In₂O₃(111)", "note": "1s of O in iPrOH, bonded to H and C, and to In of the surface", "r²SCAN": 537.91, "HSE06": 537.9, "PBEsol": 537.91}, {"member": "bare hexagonal La₂O₃(0001)", "note": "1s of O in iPrOH, bonded to H and C, and to La of the surface; its own record has a doubt; its sort is unchecked against measurements. Its energy was slow to settle, as La₂O₃'s is without a hole too.", "r²SCAN": 536.69, "HSE06": 536.71, "PBEsol": 536.72}, {"member": "bare monoclinic HfO₂(-111)", "note": "1s of O in iPrOH, bonded to H and C, and to Hf of the surface; its sort is unchecked against measurements", "r²SCAN": 537.69, "HSE06": 537.69, "PBEsol": 537.74}], "agreement": {"margin": 0.1, "all methods": {"on_each_member's_sign": {"agree": 9, "disagree": 0}, "on_each_pair's_order": {"agree": 33, "disagree": 0, "too_close_to_tell": 3}}, "HSE06 against r²SCAN": {"on_each_member's_sign": {"agree": 9, "disagree": 0}, "on_each_pair's_order": {"agree": 33, "disagree": 0, "too_close_to_tell": 3}, "mean_difference": 0.00667, "mean_absolute_difference_as_percent_of_the_mean_size": 0.0, "mean_absolute_difference_in_changes_between_members_as_percent_of_their_mean_size": 2.7}, "PBEsol against r²SCAN": {"on_each_member's_sign": {"agree": 9, "disagree": 0}, "on_each_pair's_order": {"agree": 33, "disagree": 0, "too_close_to_tell": 3}, "mean_difference": 0.0178, "mean_absolute_difference_as_percent_of_the_mean_size": 0.0, "mean_absolute_difference_in_changes_between_members_as_percent_of_their_mean_size": 2.9}}}, {"quantity": "shift from free iPrOH's O bonded to H and C, in eV", "methods_and_checks": ["Plane-wave PAW DFT in VASP 6.6.1, as the difference of total energies with and without a core hole, corrected on a surface for the hole's periodic images. Each functional takes the same structure, which r²SCAN+rVV10 in our DFT code relaxed, mostly from a learned potential's proposal. Each element's binding energies are tied to one measured line, so the functionals' agreement on their size shows little, and it's their changes between members that test them. The runs have a frozen core, and on our test molecules r²SCAN's 2p shifts of Al, Si, P and S were on average 6 to 7% larger than all-electron PySCF's, by up to 0.6 eV, and some metals' were off by as large a share or more. A small shift whose initial- and final-state parts nearly cancel can be off by a larger one. A member with unlike atoms of an element gives the sort that its note names. Unless the quantity names an element, that atom can be of another element from one member to the next, as the one that binds comes first. Outside metals each face has its own zero, its vacuum level, so a change of binding energy between faces includes that of their potentials, and spectra wouldn't show it as it stands. Members can differ in their site and coverage, and their own records have the known errors."], "members": [{"member": "bare MgO(100)", "note": "1s of O in iPrOH, bonded to H and C, and to Mg of the surface; counted from free iPrOH's O bonded to H and C", "r²SCAN": -1.37, "HSE06": -1.39, "PBEsol": -1.41}, {"member": "bare α-Al₂O₃(0001)", "note": "1s of O in iPrOH, bonded to H and C, and to Al of the surface; counted from free iPrOH's O bonded to H and C", "r²SCAN": 1.29, "HSE06": 1.29, "PBEsol": 1.22}, {"member": "bare anatase TiO₂(101)", "note": "1s of O in iPrOH, bonded to H and C, and to Ti of the surface; counted from free iPrOH's O bonded to H and C", "r²SCAN": 0.16, "HSE06": 0.23, "PBEsol": 0.05}, {"member": "bare Cu₂O(111)", "note": "1s of O in iPrOH, bonded to H and C, and to Cu of the surface; counted from free iPrOH's O bonded to H and C; its own record has a doubt; its sort is unchecked against measurements", "r²SCAN": 0.08, "HSE06": 0.08, "PBEsol": 0.04}, {"member": "bare β-Ga₂O₃(010)", "note": "1s of O in iPrOH, bonded to H and C, and to Ga of the surface; counted from free iPrOH's O bonded to H and C; its sort is unchecked against measurements", "r²SCAN": 0.13, "HSE06": 0.14, "PBEsol": 0.08}, {"member": "bare monoclinic ZrO₂(-111)", "note": "1s of O in iPrOH, bonded to H and C, and to Zr of the surface; counted from free iPrOH's O bonded to H and C; its sort is unchecked against measurements", "r²SCAN": -0.94, "HSE06": -0.93, "PBEsol": -0.96}, {"member": "bare bixbyite In₂O₃(111)", "note": "1s of O in iPrOH, bonded to H and C, and to In of the surface; counted from free iPrOH's O bonded to H and C", "r²SCAN": -0.58, "HSE06": -0.6, "PBEsol": -0.65}, {"member": "bare hexagonal La₂O₃(0001)", "note": "1s of O in iPrOH, bonded to H and C, and to La of the surface; counted from free iPrOH's O bonded to H and C; its own record has a doubt; its sort is unchecked against measurements. Its energy was slow to settle, as La₂O₃'s is without a hole too.", "r²SCAN": -1.81, "HSE06": -1.78, "PBEsol": -1.84}, {"member": "bare monoclinic HfO₂(-111)", "note": "1s of O in iPrOH, bonded to H and C, and to Hf of the surface; counted from free iPrOH's O bonded to H and C; its sort is unchecked against measurements", "r²SCAN": -0.8, "HSE06": -0.81, "PBEsol": -0.82}], "agreement": {"margin": 0.1, "all methods": {"on_each_member's_sign": {"agree": 6, "disagree": 0, "too_close_to_tell": 3}, "on_each_pair's_order": {"agree": 33, "disagree": 0, "too_close_to_tell": 3}}, "HSE06 against r²SCAN": {"on_each_member's_sign": {"agree": 8, "disagree": 0, "too_close_to_tell": 1}, "on_each_pair's_order": {"agree": 33, "disagree": 0, "too_close_to_tell": 3}, "mean_difference": 0.00778, "mean_absolute_difference_as_percent_of_the_mean_size": 2.4, "mean_absolute_difference_in_changes_between_members_as_percent_of_their_mean_size": 2.8}, "PBEsol against r²SCAN": {"on_each_member's_sign": {"agree": 6, "disagree": 0, "too_close_to_tell": 3}, "on_each_pair's_order": {"agree": 33, "disagree": 0, "too_close_to_tell": 3}, "mean_difference": -0.05, "mean_absolute_difference_as_percent_of_the_mean_size": 6.3, "mean_absolute_difference_in_changes_between_members_as_percent_of_their_mean_size": 3.0}}}, {"quantity": "C 1s binding energy from the clean face's vacuum level, in eV", "methods_and_checks": ["Plane-wave PAW DFT in VASP 6.6.1, as the difference of total energies with and without a core hole, corrected on a surface for the hole's periodic images. Each functional takes the same structure, which r²SCAN+rVV10 in our DFT code relaxed, mostly from a learned potential's proposal. Each element's binding energies are tied to one measured line, so the functionals' agreement on their size shows little, and it's their changes between members that test them. The runs have a frozen core, and on our test molecules r²SCAN's 2p shifts of Al, Si, P and S were on average 6 to 7% larger than all-electron PySCF's, by up to 0.6 eV, and some metals' were off by as large a share or more. A small shift whose initial- and final-state parts nearly cancel can be off by a larger one. A member with unlike atoms of an element gives the sort that its note names. Unless the quantity names an element, that atom can be of another element from one member to the next, as the one that binds comes first. Outside metals each face has its own zero, its vacuum level, so a change of binding energy between faces includes that of their potentials, and spectra wouldn't show it as it stands. Members can differ in their site and coverage, and their own records have the known errors."], "members": [{"member": "bare MgO(100)", "note": "1s of C in iPrOH, bonded to H, O and 2 C", "r²SCAN": 291.3, "HSE06": 291.36, "PBEsol": 291.29}, {"member": "bare α-Al₂O₃(0001)", "note": "1s of C in iPrOH, bonded to H, O and 2 C", "r²SCAN": 292.78, "HSE06": 292.88, "PBEsol": 292.75}, {"member": "bare anatase TiO₂(101)", "note": "1s of C in iPrOH, bonded to H, O and 2 C", "r²SCAN": 292.1, "HSE06": 292.22, "PBEsol": 292.07}, {"member": "bare Cu₂O(111)", "note": "1s of C in iPrOH, bonded to H, O and 2 C; its own record has a doubt; its sort is unchecked against measurements. Its energy was slow to settle, probably as electrons drifted into a level that the hole pulls down, so every functional's value may include some or all of that transfer.", "HSE06": 292.36, "PBEsol": 292.22}, {"member": "bare β-Ga₂O₃(010)", "note": "1s of C in iPrOH, bonded to H, O and 2 C; its sort is unchecked against measurements", "r²SCAN": 292.64, "HSE06": 292.72, "PBEsol": 292.62}, {"member": "bare monoclinic ZrO₂(-111)", "note": "1s of C in iPrOH, bonded to H, O and 2 C; its sort is unchecked against measurements", "r²SCAN": 291.79, "HSE06": 291.88, "PBEsol": 291.78}, {"member": "bare bixbyite In₂O₃(111)", "note": "1s of C in iPrOH, bonded to H, O and 2 C", "r²SCAN": 292.08, "HSE06": 292.14, "PBEsol": 292.06}, {"member": "bare hexagonal La₂O₃(0001)", "note": "1s of C in iPrOH, bonded to H, O and 2 C; its own record has a doubt; its sort is unchecked against measurements. Its energy was slow to settle, as La₂O₃'s is without a hole too.", "r²SCAN": 291.11, "HSE06": 291.2, "PBEsol": 291.09}, {"member": "bare monoclinic HfO₂(-111)", "note": "1s of C in iPrOH, bonded to H, O and 2 C; its sort is unchecked against measurements", "r²SCAN": 291.91, "HSE06": 291.99, "PBEsol": 291.9}]}, {"quantity": "shift from free iPrOH's C bonded to H, O and 2 C, in eV", "methods_and_checks": ["Plane-wave PAW DFT in VASP 6.6.1, as the difference of total energies with and without a core hole, corrected on a surface for the hole's periodic images. Each functional takes the same structure, which r²SCAN+rVV10 in our DFT code relaxed, mostly from a learned potential's proposal. Each element's binding energies are tied to one measured line, so the functionals' agreement on their size shows little, and it's their changes between members that test them. The runs have a frozen core, and on our test molecules r²SCAN's 2p shifts of Al, Si, P and S were on average 6 to 7% larger than all-electron PySCF's, by up to 0.6 eV, and some metals' were off by as large a share or more. A small shift whose initial- and final-state parts nearly cancel can be off by a larger one. A member with unlike atoms of an element gives the sort that its note names. Unless the quantity names an element, that atom can be of another element from one member to the next, as the one that binds comes first. Outside metals each face has its own zero, its vacuum level, so a change of binding energy between faces includes that of their potentials, and spectra wouldn't show it as it stands. Members can differ in their site and coverage, and their own records have the known errors."], "members": [{"member": "bare MgO(100)", "note": "1s of C in iPrOH, bonded to H, O and 2 C; counted from free iPrOH's C bonded to H, O and 2 C", "r²SCAN": -0.95, "HSE06": -0.94, "PBEsol": -1.01}, {"member": "bare α-Al₂O₃(0001)", "note": "1s of C in iPrOH, bonded to H, O and 2 C; counted from free iPrOH's C bonded to H, O and 2 C", "r²SCAN": 0.53, "HSE06": 0.57, "PBEsol": 0.45}, {"member": "bare anatase TiO₂(101)", "note": "1s of C in iPrOH, bonded to H, O and 2 C; counted from free iPrOH's C bonded to H, O and 2 C", "r²SCAN": -0.15, "HSE06": -0.08, "PBEsol": -0.24}, {"member": "bare Cu₂O(111)", "note": "1s of C in iPrOH, bonded to H, O and 2 C; counted from free iPrOH's C bonded to H, O and 2 C; its own record has a doubt; its sort is unchecked against measurements. Its energy was slow to settle, probably as electrons drifted into a level that the hole pulls down, so every functional's value may include some or all of that transfer.", "HSE06": 0.06, "PBEsol": -0.09}, {"member": "bare β-Ga₂O₃(010)", "note": "1s of C in iPrOH, bonded to H, O and 2 C; counted from free iPrOH's C bonded to H, O and 2 C; its sort is unchecked against measurements", "r²SCAN": 0.39, "HSE06": 0.42, "PBEsol": 0.32}, {"member": "bare monoclinic ZrO₂(-111)", "note": "1s of C in iPrOH, bonded to H, O and 2 C; counted from free iPrOH's C bonded to H, O and 2 C; its sort is unchecked against measurements", "r²SCAN": -0.46, "HSE06": -0.43, "PBEsol": -0.52}, {"member": "bare bixbyite In₂O₃(111)", "note": "1s of C in iPrOH, bonded to H, O and 2 C; counted from free iPrOH's C bonded to H, O and 2 C", "r²SCAN": -0.17, "HSE06": -0.16, "PBEsol": -0.25}, {"member": "bare hexagonal La₂O₃(0001)", "note": "1s of C in iPrOH, bonded to H, O and 2 C; counted from free iPrOH's C bonded to H, O and 2 C; its own record has a doubt; its sort is unchecked against measurements. Its energy was slow to settle, as La₂O₃'s is without a hole too.", "r²SCAN": -1.14, "HSE06": -1.11, "PBEsol": -1.22}, {"member": "bare monoclinic HfO₂(-111)", "note": "1s of C in iPrOH, bonded to H, O and 2 C; counted from free iPrOH's C bonded to H, O and 2 C; its sort is unchecked against measurements", "r²SCAN": -0.34, "HSE06": -0.32, "PBEsol": -0.41}]}, {"quantity": "shift from free iPrOH's C bonded to 3 H and C, in eV", "methods_and_checks": ["Plane-wave PAW DFT in VASP 6.6.1, as the difference of total energies with and without a core hole, corrected on a surface for the hole's periodic images. Each functional takes the same structure, which r²SCAN+rVV10 in our DFT code relaxed, mostly from a learned potential's proposal. Each element's binding energies are tied to one measured line, so the functionals' agreement on their size shows little, and it's their changes between members that test them. The runs have a frozen core, and on our test molecules r²SCAN's 2p shifts of Al, Si, P and S were on average 6 to 7% larger than all-electron PySCF's, by up to 0.6 eV, and some metals' were off by as large a share or more. A small shift whose initial- and final-state parts nearly cancel can be off by a larger one. A member with unlike atoms of an element gives the sort that its note names. Unless the quantity names an element, that atom can be of another element from one member to the next, as the one that binds comes first. Outside metals each face has its own zero, its vacuum level, so a change of binding energy between faces includes that of their potentials, and spectra wouldn't show it as it stands. Members can differ in their site and coverage, and their own records have the known errors."], "members": [{"member": "bare MgO(100)", "note": "1s of C in iPrOH, bonded to 3 H and C; counted from free iPrOH's C bonded to 3 H and C. Of its like atoms that share a line, only the one with the hole gives the shift. They differ in the gas, so a step to another member can include a change of atom.", "r²SCAN": -0.74, "HSE06": -0.73, "PBEsol": -0.8}, {"member": "bare α-Al₂O₃(0001)", "note": "1s of C in iPrOH, bonded to 3 H and C; counted from free iPrOH's C bonded to 3 H and C (the mean of 2 such atoms, at 290.64 eV in r²SCAN, which lie from 290.56 to 290.73)", "r²SCAN": -0.22, "HSE06": -0.22, "PBEsol": -0.27}, {"member": "bare anatase TiO₂(101)", "note": "1s of C in iPrOH, bonded to 3 H and C; counted from free iPrOH's C bonded to 3 H and C. Of its like atoms that share a line, only the one with the hole gives the shift. They differ in the gas, so a step to another member can include a change of atom.", "r²SCAN": -0.25, "HSE06": -0.21, "PBEsol": -0.32}, {"member": "bare Cu₂O(111)", "note": "1s of C in iPrOH, bonded to 3 H and C; counted from free iPrOH's C bonded to 3 H and C; its own record has a doubt; its sort is unchecked against measurements. Of its like atoms that share a line, only the one with the hole gives the shift. They differ in the gas, so a step to another member can include a change of atom.", "r²SCAN": -0.27, "HSE06": -0.23, "PBEsol": -0.36}, {"member": "bare β-Ga₂O₃(010)", "note": "1s of C in iPrOH, bonded to 3 H and C; counted from free iPrOH's C bonded to 3 H and C; its sort is unchecked against measurements. Of its like atoms that share a line, only the one with the hole gives the shift. They differ in the gas, so a step to another member can include a change of atom.", "r²SCAN": 0.19, "HSE06": 0.2, "PBEsol": 0.12}, {"member": "bare monoclinic ZrO₂(-111)", "note": "1s of C in iPrOH, bonded to 3 H and C; counted from free iPrOH's C bonded to 3 H and C (the mean of 2 such atoms, at 290.64 eV in r²SCAN, which lie from 290.56 to 290.73); its sort is unchecked against measurements", "r²SCAN": -0.37, "HSE06": -0.36, "PBEsol": -0.42}, {"member": "bare bixbyite In₂O₃(111)", "note": "1s of C in iPrOH, bonded to 3 H and C; the mean of 1 at -0.56 and 1 at -0.13 in r²SCAN; counted from free iPrOH's C bonded to 3 H and C (the one at 290.73 eV in r²SCAN, 1.52 Å from its heavy neighbour) and free iPrOH's C bonded to 3 H and C", "r²SCAN": -0.34, "HSE06": -0.34, "PBEsol": -0.43}, {"member": "bare hexagonal La₂O₃(0001)", "note": "1s of C in iPrOH, bonded to 3 H and C; counted from free iPrOH's C bonded to 3 H and C (the mean of 2 such atoms, at 290.64 eV in r²SCAN, which lie from 290.56 to 290.73); its own record has a doubt; its sort is unchecked against measurements. Its energy was slow to settle, as La₂O₃'s is without a hole too.", "r²SCAN": -1.07, "HSE06": -1.04, "PBEsol": -1.14}, {"member": "bare monoclinic HfO₂(-111)", "note": "1s of C in iPrOH, bonded to 3 H and C; counted from free iPrOH's C bonded to 3 H and C (the mean of 2 such atoms, at 290.64 eV in r²SCAN, which lie from 290.56 to 290.73); its sort is unchecked against measurements", "r²SCAN": -0.29, "HSE06": -0.27, "PBEsol": -0.34}], "agreement": {"margin": 0.1, "all methods": {"on_each_member's_sign": {"agree": 9, "disagree": 0}, "on_each_pair's_order": {"agree": 23, "disagree": 0, "too_close_to_tell": 13}}, "HSE06 against r²SCAN": {"on_each_member's_sign": {"agree": 9, "disagree": 0}, "on_each_pair's_order": {"agree": 24, "disagree": 0, "too_close_to_tell": 12}, "mean_difference": 0.0178, "mean_absolute_difference_as_percent_of_the_mean_size": 4.3, "mean_absolute_difference_in_changes_between_members_as_percent_of_their_mean_size": 4.8}, "PBEsol against r²SCAN": {"on_each_member's_sign": {"agree": 9, "disagree": 0}, "on_each_pair's_order": {"agree": 23, "disagree": 0, "too_close_to_tell": 13}, "mean_difference": -0.0667, "mean_absolute_difference_as_percent_of_the_mean_size": 16.0, "mean_absolute_difference_in_changes_between_members_as_percent_of_their_mean_size": 4.8}}}, {"quantity": "shift from the substrate's own line, of a surface atom that the species has changed, in eV", "methods_and_checks": ["Plane-wave PAW DFT in VASP 6.6.1, as the difference of total energies with and without a core hole, corrected on a surface for the hole's periodic images. Each functional takes the same structure, which r²SCAN+rVV10 in our DFT code relaxed, mostly from a learned potential's proposal. Each element's binding energies are tied to one measured line, so the functionals' agreement on their size shows little, and it's their changes between members that test them. The runs have a frozen core, and on our test molecules r²SCAN's 2p shifts of Al, Si, P and S were on average 6 to 7% larger than all-electron PySCF's, by up to 0.6 eV, and some metals' were off by as large a share or more. A small shift whose initial- and final-state parts nearly cancel can be off by a larger one. A member with unlike atoms of an element gives the sort that its note names. Unless the quantity names an element, that atom can be of another element from one member to the next, as the one that binds comes first. Outside metals each face has its own zero, its vacuum level, so a change of binding energy between faces includes that of their potentials, and spectra wouldn't show it as it stands. Members can differ in their site and coverage, and their own records have the known errors."], "members": [{"member": "bare MgO(100)", "note": "2p3/2 of surface Mg bonded to 5 O, and to O of the species", "r²SCAN": 0.54, "HSE06": 0.59, "PBEsol": 0.53}, {"member": "bare α-Al₂O₃(0001)", "note": "2p3/2 of surface Al bonded to 3 O, and to O of the species", "r²SCAN": -0.13, "HSE06": -0.06}, {"member": "bare anatase TiO₂(101)", "note": "2p3/2 of surface Ti bonded to 5 O, and to O of the species", "r²SCAN": 0.04, "HSE06": 0.03, "PBEsol": 0.04}, {"member": "bare Cu₂O(111)", "note": "2p3/2 of surface Cu bonded to O, and to O of the species; its own record has a doubt; its sort is unchecked against measurements", "r²SCAN": 0.3, "HSE06": 0.31, "PBEsol": 0.27}, {"member": "bare β-Ga₂O₃(010)", "note": "2p3/2 of surface Ga bonded to 3 O, and to O of the species; its sort is unchecked against measurements", "r²SCAN": -0.17, "HSE06": -0.19, "PBEsol": -0.11}, {"member": "bare monoclinic ZrO₂(-111)", "note": "3d5/2 of surface Zr bonded to 6 O, and to O of the species; its sort is unchecked against measurements", "r²SCAN": 0.04, "HSE06": 0.06, "PBEsol": 0.03}, {"member": "bare bixbyite In₂O₃(111)", "note": "3d5/2 of surface In bonded to 5 O, and to O of the species", "r²SCAN": -0.06, "HSE06": -0.07, "PBEsol": -0.04}, {"member": "bare monoclinic HfO₂(-111)", "note": "4f7/2 of surface Hf bonded to 6 O, and to O of the species; its sort is unchecked against measurements", "r²SCAN": 0.06, "HSE06": 0.08, "PBEsol": 0.04}]}]}